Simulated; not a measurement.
{"formula": "Ti3AlC4", "space_group": "Pm-3m", "property": "Bader charges", "method": {"name": "r²SCAN, with Bader's analysis of the density", "program": "our DFT code", "known_error": "In our tests on over 100 crystals, our DFT code's and VASP's mean charges of an element differed by 0.01 e in the median, and by about 0.3 e at most, in perchlorates, where our DFT code's match a calculation with all the electrons."}, "notes": ["Sites are numbered by element in the order of the structure's list, and are given only where an element's atoms differ by 0.05 e or more.", "A Bader charge is not an oxidation state: in a salt it's usually smaller, and in an alloy it also counts how the atoms share the space.", "Our own script averages the atoms' charges, and gives any maximum of the density on a bond between two like atoms of a non-metal or metalloid to those atoms.", "Electrons between the atoms, as in an electride, count as an atom's unless the density has a maximum there."], "structure": {"cell": {"a": 4.314}, "sites": [["Ti", "3c", 0, 0.5, 0.5], ["Al", "1a", 0, 0, 0], ["C", "1b", 0.5, 0.5, 0.5], ["C", "3d", 0.5, 0, 0]], "relaxed_in": "r²SCAN", "starting_structure": "an ordered model of a disordered alloy, made by putting other elements into a structure from the Materials Project or the Crystallography Open Database and relaxing it with the learned potential PET-OMat"}, "values": {"mean_charges_e": {"Ti": 1.8, "Al": 2.44, "C": -1.96}, "charges_of_unlike_sites_e": {"C1": -1.76, "C2": -2.03}, "mean_basin_volumes_Å3": {"Ti": 7.7, "Al": 3.8, "C": 13.3}}, "ground_state": {"method": "r²SCAN", "program": "our DFT code", "energy_above_hull_meV_per_atom": 233, "magnetic_order": "none"}, "run_times": {"this_property": ["Our DFT code, r²SCAN single point with Bader charges (8 atoms, 1,024 k-points): 9 s on 4 vCPUs (AMD EPYC)."]}}